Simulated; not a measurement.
{"formula": "InNbO4", "space_group": "P2/c", "property": "the elastic constants, and the bulk, shear and Young's moduli", "method": {"name": "small strains, starting from the crystal as relaxed in LDA", "program": "our DFT code", "run_in": "LDA", "as_run": ["Our DFT code strained the relaxed crystal, in LDA."], "in_general": "The cell is strained slightly along each independent direction, its atoms are relaxed, and the elastic constants are read from the stresses, in the ground state's own method and magnetic order. The moduli are Hill's means for a dense polycrystal at 0 K. They say how a perfect crystal gives at first, and nothing of when it yields or breaks. Our DFT code, VASP or ABINIT gives the forces and stresses, and our own scripts fit the constants to them. Outside our DFT code they also relax the atoms, and they correct VASP's stress for its cutoff."}, "notes": ["Our DFT code strained the relaxed crystal, in LDA."], "structure": {"cell": {"a": 4.808, "b": 5.739, "c": 5.102, "beta": 90.91}, "sites": [["In", "2e", 0, 0.1803, 0.25], ["Nb", "2f", 0.5, 0.6769, 0.25], ["O", "4g", 0.2399, 0.118, 0.5983], ["O", "4g", 0.2848, 0.3986, 0.0632]], "relaxed_in": "LDA", "starting_structure": "a measured one from the Crystallography Open Database"}, "values": {"bulk_modulus_in_GPa": 186, "shear_modulus_in_GPa": 68, "Young's_modulus_in_GPa": 182}, "notes_on_the_results": {"notes": ["Elastic constants in GPa (atoms relaxed under strains of about 1%, x along a and y in the plane of a and b): C₁₁ = 268, C₁₂ = 163, C₁₃ = 158, C₂₂ = 254, C₂₃ = 115, C₃₃ = 291, C₄₄ = 69.3, C₅₅ = 92.4, C₆₆ = 68.4, C₁₅ = 0.6, C₂₅ = −8.9, C₃₅ = 21.8, C₄₆ = −13.7.", "A polycrystal, by Hill's mean: bulk modulus 186 GPa, shear modulus 68.2 GPa, Young's modulus 182 GPa, Poisson's ratio 0.34."]}, "run_times": {"this_calculation": ["Our DFT code, LDA relaxation in a fixed cell for the elastic constants, 9 runs (12 atoms, 150 k-points): from 4 s (1 step) to 13 s (6 steps) on 16 vCPUs, summing to 69 s."]}}